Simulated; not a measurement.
{"film": "amorphous InGaZnO₄", "defect": "one added H", "series": "Added H atoms in amorphous InGaZnO₄, from site to site", "method": "Plane-wave PAW DFT in our DFT code, at the one k-point (¼, ¼, ¼) and at the film's own fixed lattice. r²SCAN found the structures, with the middle of a smooth cutoff at 330 eV in the searches and then at 540 eV. HSE06, DD-PBE0 and HISS are single points at those structures, at 510 eV. DD-PBE0 has 1/ε∞ = 0.276 of exact exchange, by the film's calculated ε∞, and HISS is a double range-separated hybrid. An even number of electrons was relaxed without spin, and then tested for a lower magnetic state in r²SCAN, but in the hybrids only at saddles with a narrow gap. \"HSE06, relaxed\" is no single point, but has each structure converged again in HSE06. At each charge DFT relaxed starting structures about the site, and for a full shell that stayed there a learned potential proposed more. The lowest form at the site was taken, which needn't be the lowest in the cell. Where hops were searched, it then settled, step by step, into any lower minimum that it reaches with its electrons kept, either over less than 0.2 eV or, if that minimum is no hop away, by a way no higher than its lowest hop. Values are for the settled form unless they say otherwise. H was searched throughout one sphere, of radius 3.5 Å about an O, so its forms lie at different places. At +1 it's a hydroxyl. At −1 it was searched as H⁻ on metal, and separately as a hydroxyl beside two electrons that metals trap within 4.2 Å of the H, and a level takes the lower of those in each method unless it says otherwise. That second search mostly began by drawing two metals together as the O between them made way. It had no learned potential, hops or settling, so how fast its form arises is unknown, and charge 0 wasn't started from it. A formation energy has the Fermi level at the conduction edge, counts O from ½O₂ and H from ½H₂ at rest, and has Kumagai and Oba's correction for a charge's images. A level (q/q′) is the Fermi level at which those charges tie. Levels are counted from the same method's conduction edge in the perfect cell, with its atoms at rest, so a negative one is in the gap and a positive one in the band. That edge is at Γ, from a 2×2×2 mesh. Electrons that spread over more than a quarter of the atoms are the band's, and give no value. Atoms' shares and charges, lengths and harmonic wavenumbers are r²SCAN's. A free energy adds the ideal gas and three modes for each atom that comes or goes, and no other change in the film's vibrations or edges. To see whether the glass itself had relaxed, each full shell's form was undone, with any missing O put back in the best of up to 25 holes. A form one hop away wasn't, and may include such a gain. It's the end of one of the lowest few hops, and others may end lower. In, Ga and Zn count as bonded to O within 2.65, 2.35 and 2.5 Å, and to H within 2.45, 2.2 and 2.25. A bond to O is broken or made if it passes that by 0.15 Å on both sides. Coordinates are in Å from the O, the vacant site, the H or the middle of two H.", "film's_making": "The film is modelled by 8 cubic, periodic and stoichiometric cells of 168 atoms, with no surface and no hydrogen of their own. A learned potential cooled each from a melt, at 10 K/ps from 1,900 to 700 K, at no pressure. r²SCAN relaxed the cells to zero pressure, though a cube keeps a shear stress of about 1 GPa, and aged them: it put a vacancy (neutral, and +2) or a proton at each O, or a hydride beside each metal atom, relaxed, undid that and relaxed again, and kept any form that was over 0.04 eV lower with no O–O or metal–metal bond. A wider search can still find lower ones. A sputtered or ALD film isn't made so, and its structure may differ.", "known_errors": "At 34 sites r²SCAN's search was repeated with twice the effort and another seed. Of their 60 forms, 49 kept their energy within 0.05 eV. Seven came out lower, by up to 0.4 eV (about 30% of r²SCAN's gap), and four higher, by up to 0.75. Forms in five compositions were relaxed again in cells eight times as large, in r²SCAN at the lower cutoff and with no new search. Some bare vacancies then gave their electrons to the band, and fell by 0.4 to 1.5 eV (30% of r²SCAN's gap or more), so the small cell can hold forms that a film wouldn't. They were all three neutral ones whose filled level lay within 0.3 eV of the conduction edge, three of 13 from there to 0.7, and seven of nine at +1 within 0.6, but none of 13 deeper forms. With electrons kept at the defect, 39 levels moved by 0.05 eV (root mean square; 4% of that gap), and 81 formation energies by 0.06, but 20 others, in which more than five atoms move over 0.5 Å, by 0.18 (15%). At the same structures, 16 r²SCAN levels differed in VASP by 0.04 eV, and 40 formation energies by 0.07 (root mean squares; 3 and 5% of the gap). From each method's conduction edge, 29 levels lay on average 0.57 eV higher in r²SCAN than in the RPA with G₀W₀'s edge, and 0.40 higher in HSE06 (19 and 14% of G₀W₀'s gap). DD-PBE0's and HISS's differed from the RPA's by 2 and 5% of it (root mean squares), though their gaps are 17% wider. Those tests were made before the hydroxyl was searched at −1. With about twice the starts its energy stayed within 0.05 eV at 17 of 24 sites, fell at six, by up to 0.3 eV (about 25% of r²SCAN's gap), and rose at one, by 0.4. A site then also starts from the whole cell's other minima, which lowered about one in eight, by a median of 0.3 eV and up to 1.2. Others may be missed by as much. In cells eight times as large, 20 forms with two electrons trapped beside one H were relaxed again too. Five of the nine whose filled level lay over r²SCAN's conduction edge or within 0.3 eV of it gave them to the band, but none of 11 deeper ones. With their electrons kept, their levels moved by 0.05 eV (root mean square; 3% of r²SCAN's gap). With the hydroxyl, 13 r²SCAN levels differed in VASP by 0.02 eV (2% of the gap), and 11 lay on average 0.57 eV over the RPA's, HSE06's 0.36 over, DD-PBE0's 0.04 under and HISS's 0.06 over (19, 12, 1 and 2% of G₀W₀'s gap). The correction for images puts its whole charge at the H, which by a model of two point charges lowers its level by about 0.02 eV.", "lab_check": "We found no measured thermodynamic level or formation energy of this defect in an amorphous film, so those and their trends with composition are unchecked. r²SCAN and HSE06 make H a shallow donor in crystalline ZnO, In₂O₃ and β-Ga₂O₃, as H or muonium is observed to be, while DD-PBE0 and HISS put its (+1/−1) level 0.3 eV under β-Ga₂O₃'s conduction edge. In dense amorphous InGaZnO₄ each method makes the lowest H⁺ stabler than the lowest H⁻ up to the conduction edge, in all eight cells, and in HSE06 no neutral atom was stable at any of 58 sites, as measured carriers and muons imply. A hydroxyl beside two trapped electrons, which was searched after that check, is stabler than the cell's lowest H⁺ at the edge in one of them in DD-PBE0 and HISS, and in none in r²SCAN or HSE06. With no bar set, H⁻'s filled level there (at the 50 or so sites where it stood out from the valence band) was on average 27% shallower in HSE06 than a measured state that grows with H but may be OH's, and 3 to 6% deeper in HISS and DD-PBE0. Five of hydrogen's harmonic wavenumbers in crystalline ZnO and In₂O₃ were 5.3% from measured ones in r²SCAN (root mean square, with the stretches' anharmonicity taken out), which just misses our bar of 5%. HSE06's gap of amorphous InGaZnO₄ is 21% under measured ones, and DD-PBE0's and HISS's are 8 to 9% over.", "cell": {"atoms": "In24 Ga24 Zn24 O96", "side_Å": 12.85, "film's_density_g/cm³": 5.84}, "site": "cell 7, site 117, an O that was chosen at random, apart from its cell's others", "cell's_gap_eV": {"r²SCAN": 1.25, "HSE06": 2.35, "DD-PBE0": 3.3, "HISS": 3.25, "HSE06, relaxed": 2.42}, "calculated_static_permittivity_in_the_correction": 13.1, "charges": [{"charge": "+1", "starting_structures": "55, of which 8 went to another place or bonding", "hydrogen_is": "a hydroxyl", "hydrogen": [{"nearest_O_Å": 1.007, "next_O_Å": 1.57, "between_those_O_Å": 2.57, "nearest_O's_metals": "Zn at 1.99 Å (4 O), Zn at 2.04 Å (6 O), In at 2.15 Å (6 O)", "Bader_charge_e": 0.62}], "from_the_chosen_site_Å": 3.07, "film's_change": {"furthest_move": "Zn by 0.63 Å", "move_over_0.5_Å": "1 Zn", "bonds_broken": "1 Ga–O and 1 Zn–O"}, "atoms_within_3.5_Å_xyz": "H 0.00 0.00 0.00; O 0.84 -0.53 0.16; O -1.40 0.72 -0.08; Zn 0.36 -0.97 2.04; Zn -0.44 1.97 -1.17; Zn -2.18 -0.75 -1.15; Zn 0.86 -2.23 -0.97; In 2.75 0.26 -0.44; O 1.61 2.11 -1.17; O -0.18 -2.72 1.23; O 1.70 -0.91 -2.30; O -1.46 -0.42 2.65; O -1.01 -1.69 -2.40; In -2.26 1.33 1.74; Ga 0.17 -0.54 -3.26; O 1.65 0.08 2.96; O -0.29 1.31 -3.12", "H's_wavenumbers_cm⁻¹": [2860, 1110, 1053], "formation_energy_eV": {"r²SCAN": -1.12, "HSE06": -0.97, "DD-PBE0": -0.59, "HISS": -0.73, "HSE06, relaxed": -0.92}, "of_which_the_images'_correction_in_r²SCAN_eV": 0.1, "to_add_for_a_free_energy_eV": {"for its H, against 0.05 bar of H₂": {"100 °C": 0.43}}}, {"charge": "0", "searched_without": "any start from the hydroxyl beside trapped electrons, which with one electron may be a form too, and the lowest", "starting_structures": "2, of which 1 trapped their charge elsewhere in the film and 1 gave electrons to the conduction band", "no_form": "r²SCAN found none here, and the hybrids weren't tried."}, {"charge": "−1", "searched_as": "H⁻ on metal", "starting_structures": "45, of which 11 went to another place or bonding and 3 gave electrons to the conduction band", "hydrogen_is": "H on metal", "hydrogen": [{"nearest_O_Å": 2.485, "its_metals": "Zn at 1.62 Å (3 O), Ga at 1.83 Å (5 O)", "Bader_charge_e": -0.46}], "from_the_chosen_site_Å": 2.37, "film's_change": {"furthest_move": "O by 0.97 Å", "move_over_0.5_Å": "1 O", "bonds_broken": "1 Zn–O", "bonds_made": "1 Zn–O"}, "atoms_within_3.5_Å_xyz": "H 0.00 0.00 0.00; Zn 0.45 -0.08 -1.56; Ga 0.34 -1.17 1.37; O -0.99 -2.26 0.27; O 1.03 2.35 -0.26; O 1.11 0.44 2.33; O -1.38 -0.61 2.22; Ga 0.79 2.10 1.53; O 1.95 -1.82 0.59; O 2.37 0.12 -1.87; O -0.77 0.74 -2.82; In -2.76 -1.22 0.59; O -3.11 0.77 -0.01; O 0.30 -1.87 -2.60; Ga 2.91 -1.36 -0.89; In -2.48 1.50 -1.85", "H's_wavenumbers_cm⁻¹": [1598, 957, 704], "highest_filled_Kohn–Sham_level_with_over_8%_on_H,_where_near_or_over_the_valence_edge_eV": {"HISS": -3.21, "HSE06, relaxed": -2.42}, "formation_energy_eV": {"r²SCAN": 0.83, "HSE06": 0.67, "DD-PBE0": 0.25, "HISS": 0.27, "HSE06, relaxed": 0.64}, "of_which_the_images'_correction_in_r²SCAN_eV": 0.13, "to_add_for_a_free_energy_eV": {"for its H, against 0.05 bar of H₂": {"100 °C": 0.32, "250 °C": 0.44}}}, {"charge": "−1", "searched_as": "a hydroxyl beside two trapped electrons", "starting_structures": "98, of which 44 gave electrons to the conduction band, 4 trapped their charge elsewhere in the film and 7 went to another place or bonding", "hydrogen_is": "a hydroxyl", "hydrogen": [{"nearest_O_Å": 0.992, "next_O_Å": 1.58, "between_those_O_Å": 2.57, "nearest_O's_metals": "Zn at 1.93 Å (4 O), Ga at 1.96 Å (6 O)", "Bader_charge_e": 0.61}], "trapped_electrons": {"of_the_highest_filled_level": "In with 4 O has 19% (and gains 0.60 e), In with 4 O has 17% (and gains 0.50 e)", "closest_of_those_metals": "In–In at 2.94 Å, against 3.59 in the perfect film"}, "from_the_chosen_site_Å": 1.28, "film's_change": {"furthest_move": "O by 3.11 Å", "move_over_0.5_Å": "2 O", "bonds_broken": "3 In–O, 1 Ga–O and 1 Zn–O", "bonds_made": "1 Ga–O and 2 Zn–O"}, "atoms_within_3.5_Å_xyz": "H 0.00 0.00 0.00; O -0.37 -0.92 0.00; O 0.75 1.40 -0.01; Zn 0.25 -1.31 -1.78; Ga 0.57 1.19 1.81; Ga 0.07 -2.14 1.47; O 0.84 -0.53 2.51; Zn 2.44 1.03 -1.00; O 2.15 -0.92 -1.73; O -1.12 -0.39 -2.80; In -0.34 2.94 -0.99; O -2.41 2.01 -0.45; O -1.09 1.78 2.40; In -2.80 0.11 -1.52; O -1.65 -1.61 2.31; O 1.67 -2.83 0.74", "H's_wavenumbers_cm⁻¹": [3108, 1260, 856], "trapped_electrons'_Kohn–Sham_level_eV": {"r²SCAN": -0.83, "HSE06": -1.51, "DD-PBE0": -2.37, "HISS": -2.1, "HSE06, relaxed": -1.57}, "formation_energy_eV": {"r²SCAN": 0.64, "HSE06": 0.3, "DD-PBE0": -0.12, "HISS": -0.12, "HSE06, relaxed": 0.25}, "of_which_the_images'_correction_in_r²SCAN_eV": 0.1, "to_add_for_a_free_energy_eV": {"for its H, against 0.05 bar of H₂": {"100 °C": 0.44}}, "relaxed_at_+1,_in_r²SCAN_at_the_lower_cutoff": {"over_the_form_given_at_+1_eV": 0.79, "film's_furthest_atom_from_its_first_place_Å": 0.55}}], "level_(+1/−1)_from_the_conduction_edge_eV": {"r²SCAN": 0.88, "HSE06": 0.64, "DD-PBE0": 0.24, "HISS": 0.31, "HSE06, relaxed": 0.58}, "that_level_with_each_form_at_−1_eV": {"searched as H⁻ on metal": {"r²SCAN": 0.97, "HSE06": 0.82, "DD-PBE0": 0.42, "HISS": 0.5, "HSE06, relaxed": 0.78}, "searched as a hydroxyl beside two trapped electrons": {"r²SCAN": 0.88, "HSE06": 0.64, "DD-PBE0": 0.24, "HISS": 0.31, "HSE06, relaxed": 0.58}}, "stable_charge_at_the_conduction_edge,_before_any_hop": {"r²SCAN": "+1", "HSE06": "+1", "DD-PBE0": "+1", "HISS": "+1", "HSE06, relaxed": "+1"}, "those_methods_agree_on_it": true, "notes": ["In the second form at −1, the film doesn't go back once the defect is undone, but in r²SCAN stays 0.89 eV over where it began."], "note_on_the_runs": "A run of rough relaxations has up to four, with the time of all and the steps of the longest.", "run_times": ["rough r²SCAN relaxations of a search, in our DFT code, 31 runs (168 to 169 atoms): 43 to 500 s each on 8 vCPUs (AMD EPYC).", "relaxations with a learned potential, and not DFT, 2 runs (169 atoms): 7 s each on one shared H100.", "r²SCAN relaxation and single point, in our DFT code, 4 runs (168 to 169 atoms): 235 to 284 s each on 8 vCPUs (AMD EPYC).", "single points in HSE06, DD-PBE0, HISS, with the search for lower states, in our DFT code, 3 runs (168 to 169 atoms): 38 to 55 s each on one H200.", "HSE06 relaxation and single point, in our DFT code, 3 runs (168 to 169 atoms): 26 to 29 s each on one H200.", "r²SCAN force constants by finite differences, in our DFT code, 3 runs (169 atoms): 227 to 576 s each on 8 vCPUs (AMD EPYC, Intel Xeon).", "the molecule H₂ in each method, in our DFT code (2 atoms): 114 s on 8 vCPUs (AMD EPYC).", "rough r²SCAN relaxations of a search, in our DFT code, 27 runs (168 to 169 atoms): 222 to 3,408 s each on 4 vCPUs (AMD EPYC, Intel Xeon).", "single points in HSE06, DD-PBE0, HISS, with the search for lower states, in our DFT code (169 atoms): 53 s on one H100.", "HSE06 relaxation and single point, in our DFT code (169 atoms): 25 s on one H100.", "r²SCAN relaxation and single point, in our DFT code (168 atoms): 13 s on one H200.", "single points in r²SCAN, HSE06, DD-PBE0, HISS, with the search for lower states, in our DFT code (168 atoms): 134 s on one H200.", "single points in HSE06, with the search for lower states, in our DFT code (168 atoms): 43 s on one H200."]}